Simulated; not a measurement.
{"subject": "Diffusion of one Sn adatom at an A step (with a square microfacet) of Zr(0001)", "series": ["Adatoms at an A step (with a square microfacet) of Zr(0001), in which the adatom changes", "Sn adatoms at an A step (with a square microfacet) of metals' close-packed faces, in which the substrate's metal changes"], "substrate": "The cell has Zr₁₀₈ and one adatom, in 9.55 × 22.64 Å at 90°, and is 26.0 Å high. It was cut from the hcp crystal (a = 3.185 Å in PBEsol, and r²SCAN+rVV10's c/a of 1.589), with close-packed rows along x, and its lowest 54 atoms are held. The slab is the vicinal (1 0 -1 8) face, whose straight steps have no kinks and lie only four or five rows apart. The clean slab was relaxed in each semilocal method, also from one random shake, which found nothing lower by over 0.02 eV. No other reconstruction was tried, whatever the real face does.", "method": {"PBEsol": "Plane-wave PAW in the DFT code, with a cutoff of 420 eV (the middle of a smooth one), 3 × 2 k-points shifted off Γ, Gaussian smearing of 0.15 eV extrapolated to zero, and a dipole correction. Sites and saddles were run without spin, unless a test of each found a lower magnetic state. Each site and saddle is converged to 0.03 eV/Å on DFT's own forces, and each saddle's DFT curvature along its path is negative or nearly zero, unless a doubt says otherwise. Forces had an SCF tolerance of 1e-6 eV an atom, which is looser than the default. Each energy had the default, and the program's search for lower electronic states. In a magnetic slab that search keeps the order of the slab's moments.", "r²SCAN+rVV10": "Converged in the same way at its own lattice constant (+1.5%), with a cutoff of 450 eV. Its points began at PBEsol's, and it had no search of its own for other sites or paths.", "RPBE": "Converged in the same way at its own lattice constant (+2.4%), with a cutoff of 420 eV. Its points began at PBEsol's, and it had no search of its own for other sites or paths.", "search": "The learned potential PET-MAD-S v1.6.0 and then PET-OMAD-S v1.0.0, corrected to this case's 70 PBEsol points, proposed the structures. From 21 unlike places it found 4 sites and traced 3 paths between sites, and 2 exchanges with one surface atom, of which DFT followed the lowest if it came within about 0.6 eV of the hops. Every energy here is DFT's, but which sites a saddle joins, and the stability of each point in other directions, rest on that corrected potential.", "left_out": "The energies have no zero-point or thermal part, and no spin–orbit coupling. The cell is neutral, and the surface has no defects but those named."}, "known_errors": ["Against 5 measured barriers along steps, r²SCAN+rVV10's median error is 35% (0.27 eV), and against 10 measured Ehrlich–Schwoebel barriers it is 0.15 eV (120% of their mean size), with 0.68 eV the worst. PBEsol's are 39% and 136%, and RPBE's 30% and 98%. Always guessing the median measured value would err by 18% and 0.05 eV (44%), so both miss our marks. It was noticed afterwards that one measured descent probably counts from a trap at the step's brink. Counted so, r²SCAN+rVV10's median error falls to 0.10 eV (85%), which still misses. Real steps have kinks, at which descent can be easier. On flat faces, mostly of metals, r²SCAN+rVV10's barriers have a median error of 26% against 87 measurements, which misses our mark of 20%.", "Against 26 measured adsorption energies of metal atoms, nearly all on metals, r²SCAN+rVV10's median error is 26% (0.53 eV; always guessing the measured median gives 15%), and it binds too strongly in 21. That misses our mark of 10%.", "A harder search from other starts, begun on another potential, was made for 7 random cases of this sort (1 slower one had not ended, and may do worse). It changed none of 27 barriers by over 0.03 eV, and 1 more had a value in only one of the searches. Rearranged structures are only met by chance, and it met one over 0.1 eV below the usual search's lowest in none of those cases.", "In 4 random cases at steps, one more layer with a finer k-mesh and more vacuum changed barriers by a mean of 0.02 eV (4% of their mean size) and at most 0.05 eV, and adsorption energies by a mean of 0.01 eV (1% or less of their mean size) and at most 0.01 eV. It changed one case's Ehrlich–Schwoebel barriers by more, from +0.09 to -0.06 eV by a hop, and from -0.07 to -0.16 by exchange. Wider terraces weren't tried. "], "meanings": "An adsorption energy is from the clean slab and the free atom, and is negative where the atom binds. The terrace's hop runs along the step, between the first and second rows behind the edge's own. A barrier for descending counts from the lowest site at the brink, or from the terrace's if the brink has none. An Ehrlich–Schwoebel barrier is the descent's saddle less that of the terrace's hop. In an exchange the adatom takes the place of an atom of the edge, and pushes it out to the step's foot. Exchange on the terrace and along the foot isn't covered, though on some (100) faces it is the terrace's easier move.", "doubts": ["Some of these results are doubtful; see the notes after them."], "energies_eV": {"barrier for hopping on the terrace": {"PBEsol": 0.038, "r²SCAN+rVV10": 0.083, "RPBE": 0.073}, "barrier for hopping along the step's foot": {"PBEsol": 0.254, "r²SCAN+rVV10": 0.257, "RPBE": 0.247}, "barrier for descending by a hop": {"PBEsol": 1.078, "r²SCAN+rVV10": 1.245, "RPBE": 1.046}, "Ehrlich–Schwoebel barrier, by a hop": {"PBEsol": 1.012, "r²SCAN+rVV10": 1.005, "RPBE": 0.92}, "barrier for descending by exchange": {"PBEsol": 0.047, "r²SCAN+rVV10": 0.161, "RPBE": 0.125}, "Ehrlich–Schwoebel barrier, by exchange": {"PBEsol": -0.019, "r²SCAN+rVV10": -0.079, "RPBE": -0.001}, "energy at the step's foot, from the terrace": {"PBEsol": -0.794, "r²SCAN+rVV10": -0.85, "RPBE": -0.634}, "adsorption energy at the step's foot": {"PBEsol": -5.15, "r²SCAN+rVV10": -5.124, "RPBE": -4.267}, "adsorption energy in the rearranged structure": {"PBEsol": -5.165}}, "agreement_between_methods": ["The barrier for hopping along the step's foot spans 0.010 eV among these 3 methods, or 4% of their mean size.", "The adsorption energy at the step's foot spans 0.883 eV among these 3 methods, or 18% of their mean size.", "Of descent by a hop and descent by exchange, descent by exchange is lower in PBEsol, r²SCAN+rVV10 and RPBE.", "They agree on the sign of each energy that more than one of them gives."], "rates_per_second": {"about": "At 25, 100, 250 and 400 °C, for crossing one copy of that saddle from the site that its barrier counts from, by transition-state theory with no tunnelling or recrossing. Every method takes PBEsol's prefactors, which treat the adatom alone, on a held slab, as a quantum harmonic oscillator. The prefactors haven't been checked against measurements, and an error of 0.1 eV in a barrier changes a rate 49-fold at 25 °C and 5.6-fold at 400 °C.", "hopping on the terrace": {"prefactor": "1.4e12, 1.4e12, 1.4e12, 1.4e12 (from vibrations of 1.6, 1.8 and 3.6 THz at the site, and 2.0 and 3.6 THz across the saddle)", "note": "The barrier is under 3 kT from 25 °C in PBEsol and RPBE, and from 100 °C in r²SCAN+rVV10. The motion is then no longer by separate hops, and the rate is only a scale.", "PBEsol": "3.2e11, 4.3e11, 6.0e11, 7.2e11", "r²SCAN+rVV10": "5.5e10, 1.1e11, 2.2e11, 3.3e11", "RPBE": "8.1e10, 1.4e11, 2.8e11, 4.0e11", "fastest_over_slowest": "5.8, 4.1, 2.7, 2.2"}, "hopping along the step's foot": {"prefactor": "1.8e12, 1.8e12, 1.8e12, 1.8e12 (from vibrations of 2.0, 2.6 and 3.5 THz at the site, and 2.9 and 3.5 THz across the saddle)", "PBEsol": "9.2e7, 6.7e8, 6.4e9, 2.3e10", "r²SCAN+rVV10": "8.2e7, 6.1e8, 6.0e9, 2.1e10", "RPBE": "1.2e8, 8.3e8, 7.5e9, 2.5e10", "fastest_over_slowest": "1.5, 1.4, 1.2, 1.2"}, "descending by a hop": {"prefactor": "1.1e12, 1.1e12, 1.1e12, 1.1e12 (from vibrations of 1.5, 2.0 and 3.9 THz at the site, and 3.1 and 3.5 THz across the saddle)", "PBEsol": "6.5e-7, 3.0e-3, 4.5e1, 9.2e3", "r²SCAN+rVV10": "9.8e-10, 1.7e-5, 1.1e0, 5.2e2", "RPBE": "2.3e-6, 8.1e-3, 9.1e1, 1.6e4", "fastest_over_slowest": "2.3e3, 4.9e2, 83, 31"}, "descending by exchange": {"prefactor": "1.4e12, 1.4e12, 1.4e12, 1.4e12 (assumed to be that for hopping on the terrace, so these rates may be tenfold off or more)", "note": "The barrier is under 3 kT from 25 °C in PBEsol, and from 250 °C in RPBE, and from 400 °C in r²SCAN+rVV10. The motion is then no longer by separate hops, and the rate is only a scale.", "PBEsol": "2.2e11, 3.2e11, 4.9e11, 6.2e11", "r²SCAN+rVV10": "2.6e9, 9.3e9, 3.9e10, 8.7e10", "RPBE": "1.1e10, 2.9e10, 8.7e10, 1.6e11", "fastest_over_slowest": "85, 35, 13, 7.1"}}, "sites_and_saddles_in_PBEsol": {"terrace site": {"nearest_neighbours_A": "1 Zr at 2.87, 2 Zr at 2.99", "distance_beyond_the_edge's_row_A": -3.88, "height_over_the_edge's_row_A": 2.36, "most_displaced_atom_of_the_slab": "Zr, by 0.16 Å", "adatom's_Hirshfeld_moment_muB": 0.0, "change_in_the_work_function_eV": 0.09, "atoms_around_the_adatom_A": "Sn 0.00 0.00 0.00; Zr 0.00 -0.96 -2.71; Zr 1.55 1.72 -1.89; Zr -1.55 1.72 -1.89; Zr 3.16 -1.04 -2.47; Zr -3.16 -1.04 -2.47"}, "saddle on the terrace": {"energy_over_the_terrace_site_eV": 0.038, "nearest_neighbours_A": "1 Zr at 2.82, 1 Zr at 2.96, 1 Zr at 3.23", "distance_beyond_the_edge's_row_A": -4.24, "height_over_the_edge's_row_A": 2.26, "most_displaced_atom_of_the_slab": "Zr, by 0.30 Å", "adatom's_Hirshfeld_moment_muB": 0.0, "change_in_the_work_function_eV": 0.08, "adatom's_rough_share_of_the_motion_along_the_path": 0.8, "atoms_around_the_adatom_A": "Sn 0.00 0.00 0.00; Zr -0.63 -0.64 -2.67; Zr 1.09 2.14 -1.73; Zr -1.98 1.97 -1.61; Zr 2.51 -0.67 -2.25; Zr -3.75 -0.73 -2.30; Zr 1.01 -3.37 -2.81"}, "site at the brink": {"energy_over_the_terrace_site_eV": -0.027, "nearest_neighbours_A": "1 Zr at 2.82, 2 Zr at 2.98", "distance_beyond_the_edge's_row_A": -1.31, "height_over_the_edge's_row_A": 2.29, "most_displaced_atom_of_the_slab": "Zr, by 0.29 Å", "adatom's_Hirshfeld_moment_muB": 0.0, "change_in_the_work_function_eV": 0.14, "atoms_around_the_adatom_A": "Sn 0.00 0.00 0.00; Zr 0.00 -0.72 -2.73; Zr -1.53 1.78 -1.84; Zr 1.53 1.78 -1.84; Zr 3.10 -0.79 -2.29; Zr -3.10 -0.79 -2.29"}, "saddle of the descent by a hop": {"energy_over_the_terrace_site_eV": 1.05, "nearest_neighbours_A": "2 Zr at 2.81", "distance_beyond_the_edge's_row_A": 1.07, "height_over_the_edge's_row_A": 1.58, "most_displaced_atom_of_the_slab": "Zr, by 0.34 Å", "adatom's_Hirshfeld_moment_muB": 0.0, "change_in_the_work_function_eV": 0.2, "adatom's_rough_share_of_the_motion_along_the_path": 0.94, "atoms_around_the_adatom_A": "Sn 0.00 0.00 0.00; Zr -1.84 -0.74 -1.99; Zr 1.86 -0.73 -1.98; Zr 0.01 -3.12 -2.17; Zr -1.58 1.86 -3.61; Zr 1.59 1.86 -3.61"}, "saddle of the descent by exchange": {"energy_over_the_terrace_site_eV": 0.019, "nearest_neighbours_A": "1 Zr at 2.86, 1 Zr at 2.88, 1 Zr at 3.18, 1 Zr at 3.22", "distance_beyond_the_edge's_row_A": -1.37, "height_over_the_edge's_row_A": 2.14, "most_displaced_atom_of_the_slab": "Zr, by 0.36 Å", "adatom's_Hirshfeld_moment_muB": 0.0, "change_in_the_work_function_eV": 0.14, "adatom's_rough_share_of_the_motion_along_the_path": 0.34, "atoms_around_the_adatom_A": "Sn 0.00 0.00 0.00; Zr 0.85 -0.77 -2.61; Zr -0.99 2.04 -1.77; Zr 2.11 1.72 -1.64; Zr -2.32 -0.65 -2.13; Zr -0.87 -3.45 -2.82; Zr 3.90 -0.82 -2.20"}, "site at the step's foot": {"energy_over_the_terrace_site_eV": -0.794, "nearest_neighbours_A": "2 Zr at 2.99, 1 Zr at 3.03, 2 Zr at 3.12", "distance_beyond_the_edge's_row_A": 2.9, "height_over_the_edge's_row_A": 0.01, "most_displaced_atom_of_the_slab": "Zr, by 0.20 Å", "adatom's_Hirshfeld_moment_muB": 0.0, "change_in_the_work_function_eV": 0.1, "atoms_around_the_adatom_A": "Sn 0.00 0.00 0.00; Zr 1.58 -0.32 -2.51; Zr -1.58 -0.32 -2.52; Zr 0.00 2.37 -1.88; Zr -1.56 -2.62 -0.65; Zr 1.56 -2.63 -0.65"}, "saddle along the step's foot": {"energy_over_the_terrace_site_eV": -0.54, "nearest_neighbours_A": "1 Zr at 2.89, 1 Zr at 3.01, 2 Zr at 3.11", "distance_beyond_the_edge's_row_A": 3.28, "height_over_the_edge's_row_A": -0.17, "most_displaced_atom_of_the_slab": "Zr, by 0.36 Å", "adatom's_Hirshfeld_moment_muB": 0.0, "change_in_the_work_function_eV": 0.1, "adatom's_rough_share_of_the_motion_along_the_path": 0.79, "atoms_around_the_adatom_A": "Sn 0.00 0.00 0.00; Zr 0.00 -0.90 -2.75; Zr 0.00 -2.95 -0.64; Zr -1.55 2.00 -1.80; Zr 1.56 2.00 -1.80; Zr -3.10 -0.73 -2.30; Zr 3.11 -0.73 -2.30"}, "rearranged structure": {"energy_over_the_terrace_site_eV": -0.809, "nearest_neighbours_A": "1 Zr at 2.99, 1 Zr at 3.08, 1 Zr at 3.10, 1 Zr at 3.11, 1 Zr at 3.14, 1 Zr at 3.15, 1 Zr at 3.19, 1 Zr at 3.28", "distance_beyond_the_edge's_row_A": 0.16, "height_over_the_edge's_row_A": 0.25, "most_displaced_atom_of_the_slab": "Zr, by 3.15 Å, with its neighbours 1 Zr at 2.86, 1 Zr at 2.94, 1 Zr at 2.98, 1 Sn at 2.99, 1 Zr at 3.10 Å", "adatom's_Hirshfeld_moment_muB": 0.0, "change_in_the_work_function_eV": -0.06, "atoms_around_the_adatom_A": "Sn 0.00 0.00 0.00; Zr -1.49 2.58 0.27; Zr 1.59 -2.50 -0.84; Zr -3.08 0.12 -0.28; Zr 3.10 0.11 -0.30; Zr -1.50 -0.34 -2.73; Zr -1.55 -2.61 -0.84; Zr 0.09 2.39 -2.11; Zr 1.66 -0.29 -2.81"}}, "clean_surface": {"work_function_eV": {"PBEsol": 3.89, "r²SCAN+rVV10": 3.81, "RPBE": 3.64}, "largest_Hirshfeld_moment_of_an_atom_muB": {"PBEsol": 0.0, "r²SCAN+rVV10": 1.02, "RPBE": 0.37}}, "free_atom": {"moment_muB": {"PBEsol": 2.0, "r²SCAN+rVV10": 2.0, "RPBE": 2.0}, "has_fractional_occupations_in": ["PBEsol"]}, "notes_on_the_results": {"doubts": ["For the saddle on the terrace, site at the brink, saddle of the descent by a hop and saddle of the descent by exchange, the program warned in RPBE that it couldn't confirm the electronic state as the lowest.", "The clean slab is magnetic in r²SCAN+rVV10 (up to 1.02 μB on an atom) and RPBE (up to 0.37 μB on an atom), but not in PBEsol. That magnetism may be an error of the functional, which its values then carry."]}, "run_times": ["r²SCAN+rVV10 relaxation of a bulk metal in the DFT code (2 atoms): 15 s on 8 vCPUs (AMD EPYC).", "r²SCAN+rVV10 relaxation of a clean slab (108 atoms): 445 s on one H100.", "PBEsol relaxation of a bulk metal in the DFT code (2 atoms): 10 s on 8 vCPUs (AMD EPYC).", "PBEsol relaxation of a clean slab, 2 runs (108 atoms): 20 to 35 s each on one H100.", "search for sites and paths on the learned potential PET-MAD-S v1.6.0 (109 atoms): 815 s on 8 vCPUs (Intel Xeon).", "PBEsol single points that steer the search in the DFT code, 8 runs (109 atoms): 12 to 33 s each on one H100.", "search for sites and paths on the learned potential PET-OMAD-S v1.0.0, corrected to the DFT points so far, 5 runs (109 atoms): 129 to 453 s each on 8 vCPUs (AMD EPYC, Intel Xeon).", "PBEsol points that settle a minimum, and its search for lower states, in the DFT code, 5 runs (109 atoms): 40 to 71 s each on one H100.", "PBEsol points that settle a saddle, and its search for lower states, in the DFT code, 6 runs (109 atoms): 49 to 87 s each on one H100.", "PBEsol single point of a clean slab, with the search for lower states, in the DFT code (108 atoms): 33 s on one H100.", "PBEsol states of a free atom in the DFT code (1 atoms): 70 s on 8 vCPUs (AMD EPYC).", "PBEsol single points for the adatom's vibrations in the DFT code, 6 runs (109 atoms): 24 to 49 s each on one H100.", "r²SCAN+rVV10 single point of a clean slab, with the search for lower states, in the DFT code (108 atoms): 83 s on one H100.", "r²SCAN+rVV10 states of a free atom in the DFT code (1 atoms): 148 s on 8 vCPUs (AMD EPYC).", "r²SCAN+rVV10 points that settle a minimum, and its search for lower states, in the DFT code, 3 runs (109 atoms): 103 to 137 s each on one H100.", "r²SCAN+rVV10 points that settle a saddle, and its search for lower states, in the DFT code, 4 runs (109 atoms): 126 to 230 s each on one H100.", "RPBE relaxation of a bulk metal in the DFT code (2 atoms): 9 s on 8 vCPUs (AMD EPYC).", "RPBE relaxation of a clean slab, 2 runs (108 atoms): 68 to 99 s each on one H100.", "RPBE single point of a clean slab, with the search for lower states, in the DFT code (108 atoms): 57 s on one H100.", "RPBE states of a free atom in the DFT code (1 atoms): 39 s on 8 vCPUs (AMD EPYC).", "RPBE points that settle a minimum, and its search for lower states, in the DFT code, 3 runs (109 atoms): 72 to 117 s each on one H100.", "RPBE points that settle a saddle, and its search for lower states, in the DFT code, 4 runs (109 atoms): 108 to 145 s each on one H100."]}